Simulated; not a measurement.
{"material": "amorphous Sc₀.₈Zr₀.₂O₁.₆ on GaN", "family": "amorphous insulators on GaN and silicon carbide", "design": {"channel": "GaN", "host": "Sc", "guest": "Zr", "share": 0.2, "nitrogen": 0}, "what": "band alignment of amorphous Sc₀.₈Zr₀.₂O₁.₆ on GaN(0001)", "method": "The line-up is the mean of 9 stacks in r²SCAN, and the insulator's edges are the median of 6 vibrating cells in dielectric-dependent PBE0. All were quenched with the learned potential PET-MAD. The channel's edges are HSE06's, with spin–orbit coupling. The code is our DFT code, but for the channel's lattice and spin–orbit shift and the permittivity, which are VASP's. The interfaces are abrupt, with no interlayer. A stack has a gap if r²SCAN gives it over 0.3 eV at its one k-point. The others are averaged in, and the barriers are unsound if they are the majority. VASP is version 6.6.1, in our patched build r9 for the channel, and our patched build r10 for the permittivity. Stacks and cells of the glass are tested by their structures, with limits of our own, and those that fail are left out of the means. A stack fails if no chain of bonds leads through its insulator, if it holds a molecule of N₂, or if it partly crystallised. A cell of the glass fails for either of the last two reasons, and also counts as partly crystallised if neighbouring cations' bond-order vectors q₆ overlap by over 0.5 on average. One with a bond between two anions is also run in r²SCAN on 2×2×2 k-points, and fails unless it has a gap of at least 0.5 eV there. Any that fail several tests are counted under only one. The method's own check against measurements was made without these tests. In 1 of the 6 cells of the glass that count, the conduction edge passes over a different number of empty levels in the snapshot than at rest, so its shift with the vibrations is partly a change of level. PET-MAD gives forces in two ways, as the gradient of its energy and by a quicker direct prediction, which needn't agree with it. The glass alone was quenched with the gradient. The stacks, and the glasses in the method's own check against measurements, were quenched with the direct forces. On average, the middles of the stacks' films are 92% as dense as the glass. The optical permittivity is from r²SCAN in VASP.", "check_against_measurements": {"summary": "Barriers for holes were compared with 18 photoemission values from three groups, mostly of simple oxides on GaN. A change of insulator within one group's values was 0.63 eV off, against 1.03 eV for predicting no change, but among the metal oxides alone it was hardly better than predicting no change. Barriers for electrons failed the same check (1.6 eV off, no better than no change), and oxynitrides, the interface's own dipole and the other properties are unchecked.", "properties": {"barrier for holes": {"bar": "missed, with an error in a change of 0.63 eV, where 0.5 was allowed and predicting no change gives 1.03", "least_change_taken_as_resolved": "0.65 eV"}}, "failed": {"barrier for electrons": "an error in a change of 1.63 eV, against a bar of 0.50 and 1.60 for predicting no change"}}, "known_limit": "Against 12 measured cases on GaN and SiC, ten of this method's conduction edges were within about 0.8 eV, as often high as low. MgO's was about 3 eV too low, and that of an oxide of Al and Ti 1.5 eV too high. So a change in the barrier for electrons between insulators was no better than predicting none.", "caveats": ["By our own rule, a cell is partly crystallised if its cations' strongest Bragg peak is over half a perfect crystal's. Glassy ones have 0.15 to 0.4 of it, and some lie between.", "The hybrid's gaps of these glasses can miss those of real films by about 2 eV either way. Silica's is 9.9 eV against a measured 8.9 (Afanas'ev and Stesmans, 2000), and MgO's barriers on GaN are 2.3 eV for holes and 0.1 for electrons, against a measured 1.2 and 2.8 (Supardan and colleagues, 2019)."], "percent_of_stacks_with_a_gap": 100.0, "channel_gap_ev": 3.154, "values": {"electron_barrier_ev": 1.515, "hole_barrier_ev": 1.122, "insulator_gap_ev": 5.791, "density_g_cm3": 4.08, "optical_permittivity": 4.3}, "standard_errors_of_sampling": {"electron_barrier_ev": 0.104, "hole_barrier_ev": 0.096, "insulator_gap_ev": 0.069, "density_g_cm3": 0.029, "optical_permittivity": 0.024}, "tests_of_the_structures": {"stacks": {"calculated": 10, "passed": 9, "partly_crystallised": 1}, "cells_of_the_glass": {"calculated": 6, "passed": 6}}, "definitions": "The barrier for holes is the channel's valence edge less the insulator's, and that for electrons is the insulator's conduction edge less the channel's. By our own rule, the glass's valence edge passes over one filled level for every 20 anions, which in oxides usually puts it 0.2 to 0.7 eV under the highest, and with nitrogen can put it further. Its conduction edge passes over up to as many empty levels that are spread over fewer than ten atoms.", "run_times": ["r²SCAN and HSE06 on the channel's crystal in our DFT code (4 atoms): 11 s on 16 vCPUs (Intel Xeon).", "melt and quench of the insulator on the channel with PET-MAD, 10 runs (281 atoms): 727 to 2,314 s each on 16 vCPUs (AMD EPYC, Intel Xeon).", "r²SCAN relaxation of the stack in our DFT code, 10 runs (371 atoms): 341 to 900 s each on 16 vCPUs (AMD EPYC, Intel Xeon).", "melt, quench and vibrations of the glass with PET-MAD, on its energy's gradient, 6 runs (104 atoms): 3,271 to 3,430 s each on 4 vCPUs (AMD EPYC).", "r²SCAN relaxation of the glass in our DFT code, 6 runs (104 atoms): 71 to 165 s each on 16 vCPUs (AMD EPYC, Intel Xeon).", "levels of the glass in our DFT code, once with HSE06 and twice with dielectric-dependent PBE0, 6 runs (104 atoms): 218 to 514 s each on 16 vCPUs (AMD EPYC, Intel Xeon)."]}